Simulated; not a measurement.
{"formula": "Ti3TlN", "space_group": "Pm-3m", "property": "orbital make-up of the electronic states", "method": {"name": "r²SCAN, with Löwdin's projections of the states", "program": "our DFT code", "known_error": "In our tests on 61 crystals, our DFT code and VASP agreed within 0.05 eV on a centre and 1 point on a share nine times in ten, but another choice of orbitals often changes a share by 10 to 60% of itself, and typically moves a centre by 0.1 eV, or by 0.3 for an early metal's d and 0.7 for a metal's p."}, "notes": ["Our DFT code projects the states on free atoms' orbitals, made orthogonal by Löwdin's method, and our own script averages over energy, so counts and shares are approximate.", "A shell's centre is the mean energy of the middle 80% of its filled states, over all its element's atoms, and its marks are the means around their 10% and 90% points. Its count includes its share of the bonds, so a formally empty shell has one too.", "What a shell has below the lowest energy that is counted, as in the 2s bands of N, O and F, is left out, so its count can be short.", "Energies are from the Fermi level, and states are counted down to −12 eV, or −17 for Tl 6s. A shell may have gaps between its marks, so its centre is a mean and needn't be a level. Weight in a distant band can pull a mark far out, and the centre too.", "Densities of states are of both spins, and are converged to about 5%, except beside narrow peaks and in dips. Those at the Fermi level are averaged over about 0.1 eV, so beside a steep edge they take in its tail.", "The rest of the states lies in shells that aren't named, such as most elements' outer s, or in no orbital, as between the atoms. Most metals' empty p shells aren't projected on, so their neighbours' counts and shares take in part of that weight.", "These states are calculated without spin–orbit coupling, which would split Tl 6p.", "The remaining notes are on the crystal's structure and ground state.", "A real form can lie above another if it is made at high pressure or temperature. DFT can also misrank two forms, as r²SCAN puts rutile above anatase, and hcp Co above bcc."], "caution": "The crystal's structure or ground state is in some doubt; see the notes after the results.", "structure": {"cell": {"a": 4.207}, "sites": [["Ti", "3c", 0, 0.5, 0.5], ["Tl", "1a", 0, 0, 0], ["N", "1b", 0.5, 0.5, 0.5]], "relaxed_in": "r²SCAN", "starting_structure": "a calculated one from the Materials Project"}, "values": {"filled_shells": {"Ti 3d": {"electrons_per_atom": 2.8, "centre_eV": -2.08, "lower_mark_eV": -5.9, "upper_mark_eV": -0.4}, "Tl 6s": {"electrons_per_atom": 1.3, "centre_eV": -8.26, "lower_mark_eV": -9.1, "upper_mark_eV": -6.0}, "Tl 6p": {"electrons_per_atom": 2.7, "centre_eV": -2.8, "lower_mark_eV": -5.2, "upper_mark_eV": -1.9}, "N 2p": {"electrons_per_atom": 4.2, "centre_eV": -5.48, "lower_mark_eV": -6.6, "upper_mark_eV": -4.2}}, "states_at_the_fermi_level_per_eV_per_atom": 0.43, "mean_states_per_eV_per_atom_in_ranges_from_the_fermi_level": {"−1.5 to 0 eV": 0.53, "−0.3 to 0 eV": 0.38, "0 to 0.3 eV": 1.02, "0 to 1.5 eV": 0.97}, "shares_at_the_fermi_level_percent": {"Ti 3d": 91, "Tl 6p": 2, "N 2p": 2, "the rest": 5}, "states_at_the_fermi_level_per_eV_per_atom_of_its_element": {"Ti 3d": 0.65, "Tl 6s": 0.003, "Tl 6p": 0.048, "N 2p": 0.047}}, "ground_state": {"method": "r²SCAN", "program": "our DFT code", "energy_above_hull_meV_per_atom": 37, "magnetic_order": "antiferromagnetic"}, "notes_on_the_results": {"notes": ["Within 1.5 eV of the Fermi level the density of states, per eV and atom and averaged over about 0.1 eV, is highest (1.21) at +0.65 eV. Within 1.5 eV of the Fermi level it is lowest (0.18) at the lower end of that range.", "The remaining notes are on the crystal's structure and ground state.", "The crystal lies 37 meV per atom above another structure of this formula, one from OQMD in space group Cmcm.", "DFT often gives a metal weak moments that the real one lacks, so this one's may not be real.", "In its magnetic order, a distortion strains the crystal by up to 2.5% and shifts atoms by up to 0.03 Å, which is averaged out in the structure that is given."]}, "run_times": {"this_property": ["Our DFT code, r²SCAN single point with density of states (10 atoms, 320 k-points, 2,048-point k-mesh for the density of states, spin-polarised): 67 s on 16 vCPUs (AMD EPYC)."]}}